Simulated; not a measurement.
{"formula": "CaAuZn", "space_group": "Imm2", "property": "optical response and colour of a metal", "method": {"name": "r²SCAN", "program": "dft", "known_error": "In our tests on 21 metals, its reflectance near 633 nm missed the measured one by 4 percentage points in the median, but by 19 to 28 in copper, TiN and AuAl₂, and in an earlier test by 38 in VN."}, "notes": ["The spectrum is that of independent particles, without local fields or spin–orbit coupling. The free electrons' damping isn't calculated, but taken as 0.1 eV. The transitions between bands are smeared by 0.1 eV, and their lifetimes, which would smooth peaks and dips, are left out.", "A reflectance is a flat surface's at normal incidence, and the colour is that of its mirror reflection in daylight. They and ε are means over polarisations. The film is free-standing and has that mean ε, and the sunlight is AM1.5G. The sphere is far smaller than the wavelength, and a value for a range is a mean over photon energy. The dip is the lowest clear local minimum from 390 to 750 nm, and its place is only rough.", "r²SCAN puts the filled d bands of Au too high, so any transitions from them begin too low, in a true metal by some tenths of an eV.", "The lowest plasmon is taken as the first energy at which ε₁ rises through zero with an ε₂ under 2, or under 5 if that zero is sharp. The strongest peak of energy loss can lie far higher. Over 8 eV ε₁ often grazes zero, so the plasmon can be many eV wide, and another zero could have counted. Its energy hasn't been tested against measurement."], "caution": "The crystal's structure or ground state is in some doubt; see the notes after the results.", "values": {"unscreened_plasma_energy_of_free_electrons_eV": 5.0, "least_unscreened_plasma_energy_over_polarisations_eV": 3.79, "polarisation_of_plasmon_and_onset": "along a", "lowest_plasmon_eV": 10.24, "interband_onset_eV": null, "reflectance_percent": {"450 nm": 67, "550 nm": 62, "633 nm": 60, "650 nm": 60}, "permittivity_at_633_nm": {"ε1": -7.4, "ε2": 16}, "dip_in_reflectance": {"wavelength_nm": 610, "reflectance_percent": 60}, "interband_ε2": {"0.5 eV": 85, "0.75 eV": 34, "1 eV": 22, "1.25 eV": 17, "1.5 eV": 17, "2 eV": 15, "3 eV": 5.5, "5 eV": 5.7}, "plasmonic_quality_−ε1/ε2_at_633_nm": 0.47, "colour_CIELAB": {"L*": 83, "a*": -1, "b*": -4, "C*": 4}, "sunlight_absorbed_by_an_opaque_piece_percent": 33, "daylight_through_a_10_nm_film_percent": 28, "width_of_hyperbolic_range_eV": 0.0, "absorption_of_a_small_sphere_in_water_um2_per_um3": {"400 to 700 nm": 20, "700 to 1350 nm": 6.2}, "mean_interband_ε2_from_800_to_2500_nm": 30}, "structure": {"cell": {"a": 4.447, "b": 7.481, "c": 7.732}, "sites": [["Ca", "2a", 0, 0, 0], ["Ca", "2b", 0, 0.5, 0.0868], ["Au", "4d", 0, 0.2169, 0.3848], ["Zn", "4d", 0, 0.3131, 0.7123]], "relaxed_in": "r²SCAN", "starting_structure": "a calculated one from the Open Quantum Materials Database"}, "ground_state": {"method": "r²SCAN", "program": "dft", "energy_above_hull_meV_per_atom": 21, "magnetic_order": "none"}, "notes_on_the_results": {"notes": ["The free electrons' plasma energy is 5.00 eV (5.9 along a, 3.8 along b and 5.1 along c). The plasmon is given for light polarised along a, where the crystal conducts best. That polarisation's ε₁ first rises through zero at 4.17 eV, but with an ε₂ of 2.3 that is too damped to count as a plasmon. With such a loss a zero counts only if its width is under a fifth of its energy, and this one's width is 0.92 eV. The lowest zero that is sharp, or has little loss, is the plasmon at 10.24 eV. By axis, the lowest plasmons are: none under 8 eV (a zero at 4.17 eV is too damped) along a, none under 8 eV (a zero at 1.53 eV is too damped) along b and 4.24 eV along c.", "Up to 8 eV, the mean ε₂ of the transitions between bands has a local peak of 5.7 at 5.0 eV. For light polarised along a, the ε₂ of the transitions between bands is already over 1 at 0.3 eV, the lowest energy that is looked at, so no onset is given. A clear window, in which it stays under 1 just above the plasmon, is looked for only where the plasmon lies under 5 eV.", "At 633 nm, by axis, ε is −11 + 15i along a, 0.13 + 13i along b and −11 + 19i along c. Depending on the polarisation, it reflects 67% along a, 47% along b and 66% along c, a contrast of 20 points.", "Between 0.5 and 5 eV, a small sphere of it in water absorbs with its most prominent peak at 3.68 eV, where its cross-section for each volume is 121 μm² per μm³ and ε is −3.3 + 2.4i for the polarisation that absorbs most. The sphere's plasmon needs ε₁ near −3.5 and a small ε₂.", "From 1.94 eV to 2.26 eV, ε₁ is negative for one polarisation and positive for another, and that is the widest of several such stretches. But to count as hyperbolic it has to be larger in size than ε₂ in both, and no such range is 0.05 eV wide. Within that stretch it comes nearest at 2.16 eV, where ε is −12 + 15i along a, 0.44 + 13i along b and −12 + 17i along c.", "The remaining notes are on the crystal's structure and ground state.", "The crystal lies 21 meV per atom above another structure of this formula, one built by analogy with a form of CaAuCd, in space group Pnma."]}, "run_times": {"this_property": ["r²SCAN single point with independent-particle optics (6 atoms, 500 k-points, 250-point k-mesh for the optics, 89 bands, k·p interpolation between the k-points): 60 s on 4 vCPUs (AMD EPYC)."]}}